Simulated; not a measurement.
{"formula": "NbRu5Si4", "space_group": "P4/mmm", "property": "electric field gradients and quadrupole couplings", "method": {"name": "r²SCAN", "program": "dft", "known_error": "In our tests on 74 crystals, 83 quadrupole couplings of various elements lay typically 10% from the measured ones, and within 25% four times in five, though small ones can be far off."}, "notes": ["The gradients are for atoms at rest. Vzz is the tensor's principal value of largest size. A coupling is the size of eQVzz/h, for the isotope's tabulated quadrupole moment Q (Stone, IAEA, INDC(NDS)-0833, 2021). A site's number counts its element's sites in the structure's order."], "structure": {"cell": {"a": 2.908, "c": 15.391}, "sites": [["Nb", "1a", 0, 0, 0], ["Ru", "1d", 0.5, 0.5, 0.5], ["Ru", "2h", 0.5, 0.5, 0.1249], ["Ru", "2h", 0.5, 0.5, 0.3123], ["Si", "2g", 0, 0, 0.2109], ["Si", "2g", 0, 0, 0.4042]], "relaxed_in": "r²SCAN", "starting_structure": "a calculated one from the Alexandria database"}, "values": {"sites": {"Nb": {"Vzz_1e21_V_per_m2": 3.19, "asymmetry": 0.0, "Vzz_axis": "along c", "isotope": "93Nb", "quadrupole_coupling_size_MHz": 24.6, "highest_NQR_line_MHz": 4.11}, "Ru1": {"Vzz_1e21_V_per_m2": -0.9, "asymmetry": 0.0, "isotope": "101Ru", "quadrupole_coupling_size_MHz": 9.96, "highest_NQR_line_MHz": 2.99}, "Ru2": {"Vzz_1e21_V_per_m2": null}, "Ru3": {"Vzz_1e21_V_per_m2": -1.57, "asymmetry": 0.0, "isotope": "101Ru", "quadrupole_coupling_size_MHz": 17.5, "highest_NQR_line_MHz": 5.24}, "Si1": {"Vzz_1e21_V_per_m2": -0.61, "asymmetry": 0.0}, "Si2": {"Vzz_1e21_V_per_m2": 0.1, "asymmetry": 0.0}}}, "ground_state": {"method": "r²SCAN", "program": "dft", "energy_above_hull_meV_per_atom": 20, "magnetic_order": "none"}, "notes_on_the_results": {"notes": ["In 10²¹ V/m², Vzz comes out as −0.25 (asymmetry 0.00) at Ru2. That isn't given as a value, since it changes much with the k-points.", "By Löwdin's projections, Nb's d orbitals hold 4.15 electrons, and dxy + dx²−y² − (dxz + dyz)/2 − dz² is +0.22, with z along the axis of Vzz. These counts move charge from anions to cations, so they compare only between sites with like neighbours, and to about 0.03 electron. A positive imbalance makes Vzz more positive, but uneven p orbitals, which aren't counted, often outweigh it.", "At Ru1, Ru3, Si1 and Si2, a coarser mesh of k-points may change the gradient by up to a quarter, or by 0.04 × 10²¹ V/m² where it is small."]}, "run_times": {"this_property": ["r²SCAN single point with electric field gradients (10 atoms, 3,136 k-points): 16 s on 16 vCPUs (AMD EPYC).", "r²SCAN single point with electric field gradients (10 atoms, 1,452 k-points): 24 s on 4 vCPUs (AMD EPYC).", "r²SCAN single point (10 atoms, 676 k-points): 19 s on 4 vCPUs (AMD EPYC).", "Together these used 7.1 vCPU-minutes."]}}